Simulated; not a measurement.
{"formula": "Ga2SeS2", "space_group": "Cc", "property": "large polarons", "method": {"name": "r²SCAN, by Fröhlich's model and Feynman's solution of it, from the band masses, the Born charges and the vibrations at Γ", "program": "dft", "known_error": "In our tests on six simple semiconductors and halides, the electrons' coupling lay within 20% of the value that follows from measurements in five (listed by Devreese, arXiv:cond-mat/0004497) and was half of it in CuCl (whose measured phonon we took from memory), and holes, edges of d or f bands and compounds of Pb, Bi or Po weren't tested."}, "notes": ["Spin–orbit coupling is left out. Where an edge is made of the levels of Se, other than s levels, it can change that carrier's mass severalfold, and the other values change with the mass.", "Masses are in electron masses, at the polar phonons' energy from each band edge, and α is the Fröhlich coupling. The model leaves out short-range forces, which can trap a carrier whatever its α.", "The remaining notes are on the crystal's structure and ground state.", "The gap in r²SCAN is typically 20 to 30% too narrow, by our tests."], "values": {"electron_frohlich_coupling": 0.742, "electron_polaron_binding_meV": 23, "electron_polaron_mass_m_e": 0.29, "hole_frohlich_coupling": 1.77, "hole_polaron_binding_meV": 57, "hole_polaron_mass_m_e": 2.2, "mean_longitudinal_polar_phonon_meV": 31}, "structure": {"cell": {"a": 11.375, "b": 6.634, "c": 7.21, "beta": 121.1}, "sites": [["Ga", "4a", 0, 0.0601, 0], ["Ga", "4a", 0.1631, 0.3959, 0.4982], ["Se", "4a", 0.0225, 0.4151, 0.106], ["S", "4a", 0.2011, 0.0909, 0.6407], ["S", "4a", 0.3643, 0.4217, 0.123]], "relaxed_in": "r²SCAN", "starting_structure": "a calculated one from the Open Quantum Materials Database"}, "ground_state": {"method": "r²SCAN", "program": "dft", "energy_above_hull_meV_per_atom": 2, "magnetic_order": "none"}, "notes_on_the_results": {"notes": ["ε∞ is 5.79 and ε₀ is 9.64, and 1/ε∞ − 1/ε₀, as a mean over directions, is 0.0678. The longitudinal polar modes that screen most lie between 12 and 51 meV. One mean stands for them only roughly.", "Electrons, at Γ: the conductivity mass is 0.26, and α uses ⟨√m⟩² = 0.25. Summed over the polar modes, α is 0.74, and with a mean phonon of 31 meV the length √(ħ/2mω) is 22.1 Å. The polaron is bound by 23.0 meV, and its mass is 0.29.", "Holes, at Γ: the conductivity mass is 1.2, and α uses ⟨√m⟩² = 1.6. Summed over the polar modes, α is 1.77, and with a mean phonon of 32 meV the length √(ħ/2mω) is 8.6 Å. The polaron is bound by 57.5 meV, and its mass is 2.2. With the band's anisotropy, the coupling adds to the polaron's mass, to first order, as α = 3.04 would in a round band. By direction and band, the masses run from about 0.31 to 12 or more, so one mass stands for them only roughly. The band is no ellipsoid, and by a rough estimate its warping could change the polaron's mass by a tenth to a fifth.", "Each band within 0.12 eV of an edge is calculated out to 0.4 Å⁻¹ from it, and interpolated smoothly between the calculated directions. The conductivity mass is from the carriers' mean squared speed in those bands, by Boltzmann's weights. Their kT is set to two fifths of the phonons' energy, so that a parabolic band's current would be carried at that energy.", "For the coupling and the range of masses, a band is taken as a parabola in each direction, which understates α and the polaron's mass where it flattens further out. Where it doesn't reach the phonons' energy, the parabola is fitted where it comes nearest to that, and is rough. In the coupling, a split-off band counts by its Boltzmann factor at 300 K, or is left out if it's over 0.04 eV away and flat in some direction. A polaron's mass is the conductivity mass times the factor that Feynman's whole solution gives for the ellipsoid that best fits its band."]}, "run_times": {"this_property": ["r²SCAN DFPT Γ-point phonons, permittivity and Born charges with their ground state (10 atoms, 4×4×4 k-mesh, further k-points of its own for the field's response): 69 s on 16 vCPUs (Intel Xeon).", "r²SCAN single point with band energies (10 atoms, 48 k-points, bands at 105 k-points): 17 s on 16 vCPUs (Intel Xeon).", "Together these used 23 vCPU-minutes."]}}